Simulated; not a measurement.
{"formula": "BaTi2F10", "space_group": "C2/c", "property": "band gap under pressure", "method": {"name": "r²SCAN, from cells of slightly less and more volume with the shape and atoms relaxed, at 0 K", "program": "dft", "known_error": "In our tests of r²SCAN on nine mostly stiff crystals without moments, the gap's dE/d ln V was on average 1.0 eV from the measured one and its dE/dP 7 meV per GPa, though a soft crystal's error per GPa can be many times that."}, "notes": ["The remaining notes are on the crystal's structure and ground state.", "The gap of a halide in r²SCAN is typically 25 to 35% too narrow, by our tests."], "caution": "Some of these results are doubtful; see the notes after them.", "structure": {"cell": {"a": 6.016, "b": 14.763, "c": 8.387, "beta": 107.08}, "sites": [["Ba", "4e", 0, 0.0763, 0.25], ["Ti", "8f", 0.1936, 0.343, 0.1061], ["F", "4e", 0, 0.294, 0.25], ["F", "4e", 0, 0.8026, 0.25], ["F", "8f", 0.0814, 0.3607, 0.552], ["F", "8f", 0.1621, 0.208, 0.0757], ["F", "8f", 0.1835, 0.059, 0.9854], ["F", "8f", 0.2258, 0.4294, 0.2674]], "relaxed_in": "r²SCAN", "starting_structure": "a guess, made by putting other elements into another crystal's structure, and relaxing or resizing it with learned potentials"}, "values": {"gap_slope_with_pressure_meV_per_GPa": 41.0, "gap_slope_with_log_volume_eV": -2.12, "least_direct_gap_slope_with_log_volume_eV": null, "hydrostatic_bulk_modulus_GPa": 51.7}, "ground_state": {"method": "r²SCAN", "program": "dft", "energy_above_hull_meV_per_atom": 32, "band_gap_eV": 4.58, "magnetic_order": "none"}, "notes_on_the_results": {"notes": ["With 2% less and more volume (steps of 0.02 in ln V), and the shape and atoms relaxed, the pressure changes by +1.09 and −0.98 GPa, which is a bulk modulus of 51.7 GPa. Each 1% of volume changes a by 0.31%, b by 0.26% and c by 0.38%, and the angles too.", "The r²SCAN gap changes by +45 meV when squeezed and by −39 meV when stretched, so dE/d ln V is −2.12 eV and dE/dP is 41.0 meV per GPa.", "The least direct gap changes by +41 meV when squeezed and by −33 meV when stretched. Those make no single slope. The squeezed side alone gives a dE/d ln V of −2.03 eV and the stretched side −1.63, and neither counts as a result."]}, "run_times": {"this_property": ["r²SCAN relaxation in a fixed cell, 9 runs (26 atoms, 120 k-points): from 19 s (2 steps) to 41 s (5 steps) on 16 vCPUs (AMD EPYC), summing to 4.5 min.", "r²SCAN single point with band energies, 3 runs (26 atoms, 40 k-points, bands at 45 k-points): 10 to 13 s each on 16 vCPUs (AMD EPYC), summing to 33 s.", "Together these used 80 vCPU-minutes."]}}